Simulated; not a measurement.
{"formula": "Ni2IrS4", "space_group": "Imma", "property": "orbital make-up of the electronic states", "method": {"name": "r²SCAN, with Löwdin's projections of the states", "program": "our DFT code", "known_error": "In our tests on 61 crystals, our DFT code and VASP agreed within 0.05 eV on a centre and 1 point on a share nine times in ten, but another choice of orbitals often changes a share by 10 to 60% of itself, and typically moves a centre by 0.1 eV, or by 0.3 for an early metal's d and 0.7 for a metal's p."}, "notes": ["Our DFT code projects the states on free atoms' orbitals, made orthogonal by Löwdin's method, and our own script averages over energy, so counts and shares are approximate.", "A shell's centre is the mean energy of the middle 80% of its filled states, over all its element's atoms, and its marks are the means around their 10% and 90% points. Its count includes its share of the bonds, so a formally empty shell has one too.", "Energies are from the Fermi level, and states are counted down to −12 eV, or −17 for S 3p. A shell may have gaps between its marks, so its centre is a mean and needn't be a level. Weight in a distant band can pull a mark far out, and the centre too.", "Densities of states are of both spins, and are converged to about 5%, except beside narrow peaks and in dips. Those at the Fermi level are averaged over about 0.1 eV, so beside a steep edge they take in its tail.", "The rest of the states lies in shells that aren't named, such as most elements' outer s, or in no orbital, as between the atoms. Most metals' empty p shells aren't projected on, so their neighbours' counts and shares take in part of that weight.", "These states are calculated without spin–orbit coupling, which would split Ir 5d.", "The remaining notes are on the crystal's structure and ground state.", "Without a U, r²SCAN can turn an insulating sulfide or selenide with moments into a metal, as r²SCAN did GaV₄S₈ in our tests, though most such metals had no gap in HSE06 either.", "r²SCAN can give a metal moments that are too large, or that the real one lacks, and can choose the wrong order."], "caution": "The crystal's structure or ground state is in some doubt; see the notes after the results.", "values": {"filled_shells": {"Ni 3d": {"electrons_per_atom": 8.6, "centre_eV": -2.42, "lower_mark_eV": -4.7, "upper_mark_eV": -0.9}, "Ir 5d": {"electrons_per_atom": 7.5, "centre_eV": -3.29, "lower_mark_eV": -6.4, "upper_mark_eV": -0.9}, "S 3p": {"electrons_per_atom": 4.5, "centre_eV": -4.46, "lower_mark_eV": -6.8, "upper_mark_eV": -1.2}}, "states_at_the_fermi_level_per_eV_per_atom": 0.6, "mean_states_per_eV_per_atom_in_ranges_from_the_fermi_level": {"−1.5 to 0 eV": 0.73, "−0.3 to 0 eV": 0.58, "0 to 0.3 eV": 0.41, "0 to 1.5 eV": 0.46}, "shares_at_the_fermi_level_percent": {"S 3p": 47, "Ni 3d": 34, "Ir 5d": 15, "the rest": 5}, "states_at_the_fermi_level_per_eV_per_atom_of_its_element": {"Ni 3d": 0.71, "Ir 5d": 0.62, "S 3p": 0.49}}, "structure": {"cell": {"a": 6.707, "b": 6.888, "c": 9.571}, "sites": [["Ni", "4c", 0.25, 0.25, 0.25], ["Ni", "4e", 0, 0.25, 0.6282], ["Ir", "4a", 0, 0, 0], ["S", "8h", 0, 0.0157, 0.2461], ["S", "8i", 0.2378, 0.25, 0.0093]], "relaxed_in": "r²SCAN", "starting_structure": "a calculated one from the Alexandria database"}, "ground_state": {"method": "r²SCAN", "program": "our DFT code", "energy_above_hull_meV_per_atom": 6, "magnetic_order": "ferrimagnetic", "kind_of_order_is_decided_in_this_method": false}, "notes_on_the_results": {"notes": ["Within 1.5 eV of the Fermi level the density of states, per eV and atom and averaged over about 0.1 eV, is highest (1.09) at the lower end of that range. Within 1.5 eV of the Fermi level it is lowest (0.21) at the upper end of that range.", "The remaining notes are on the crystal's structure and ground state.", "The magnetic order is undecided, since the lowest states are too close to rank with confidence."]}, "run_times": {"this_property": ["Our DFT code, r²SCAN single point with density of states (14 atoms, 7×7×7 k-mesh, 12×12×12 k-mesh for the density of states, spin-polarised): 1.8 min on 16 vCPUs (AMD EPYC)."]}}